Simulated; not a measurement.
{"material": "amorphous Si₉₅H₅ at 2.312 g/cm³", "nominal_atomic_percent": {"H": 5.0, "Si": 95.0}, "how_its_cells_were_made": "Learned potentials (NEPs) cooled 6 melts of about 104 atoms (starting temperature 1900 to 2200 K) at 4.1 to 300 K/ps, at the stated density. Of several coolings of each, the amorphous one of lowest energy was annealed by the learned potential PET-MAD. The amorphous ones were 5 from NEP89 and 1 from the NEP fitted to PBEsol. VASP, in r²SCAN+rVV10 without spin, then relaxed each glass's atoms at 0 K. Springs hindered gas molecules from forming while it was hot. The density is an input. So fast a quench leaves far more dangling bonds than a real film has, and the composition may really crystallise or unmix.", "cell": "Number 4 of 6. One cell's values scatter about the glass's.", "atoms_in_the_cell": {"H": 4, "Si": 97}, "structure": {"method": "A learned potential's quench, last relaxed in r²SCAN+rVV10 by our DFT code.", "cubic_cell_side_angstrom": 12.514, "positions_angstrom": {"H": [[0.45, 4.18, 8.4], [12.36, 0.55, 11.64], [12.08, 11.06, 10.57], [11.63, 7.19, 7.46]], "Si": [[5.14, 5.69, 9.03], [9.05, 4.99, 4.46], [12.1, 0.66, 8.49], [7.64, 8.68, 3.83], [6.28, 9.73, 9.28], [0.44, 1.11, 3.49], [2.54, 3.03, 10.32], [2.69, 10.91, 11.07], [9.25, 12.2, 11.05], [9.63, 5.9, 1.34], [8.33, 2.67, 8.91], [2.54, 10.19, 2.03], [4.58, 1.06, 3.44], [6.88, 3.21, 7.09], [0.73, 4.57, 5.38], [2.96, 10.3, 7.47], [4.12, 2.81, 12.14], [10.42, 5.11, 10.17], [8.22, 8.48, 9.44], [4.7, 11.43, 4.5], [3.22, 11.95, 9.13], [5.97, 7.96, 2.35], [7.19, 8.87, 0.57], [6.58, 11.78, 5.94], [0.24, 8.22, 11.82], [11.3, 4.37, 3.98], [3.72, 8.85, 11.42], [1.67, 2.74, 2.37], [8.16, 10.28, 2.16], [4.28, 9.35, 3.34], [11.26, 0.86, 10.65], [11.86, 5.59, 2.02], [4.75, 2.49, 7.41], [10.52, 7.47, 6.49], [3.6, 7.48, 9.46], [5.68, 12.06, 0.06], [11.97, 11.15, 7.2], [3.69, 5.8, 3.32], [6.65, 5.64, 7.12], [3.74, 7.61, 4.87], [9.35, 0.25, 0.77], [10.33, 11.44, 5.4], [9.02, 5.61, 6.72], [5.81, 9.91, 11.56], [1.43, 4.98, 7.59], [0.72, 4.17, 11.23], [5.78, 1.48, 11.19], [9.06, 9.05, 7.38], [10.06, 10.89, 8.43], [8.63, 0.28, 8.88], [3.35, 1.52, 1.44], [0.66, 10.05, 10.44], [0.43, 2.17, 5.6], [10.72, 9.11, 12.44], [4.85, 5.04, 0.22], [8.99, 7.55, 12.45], [1.82, 1.23, 8.84], [8.51, 3.84, 0.84], [10.38, 10.75, 1.59], [2.63, 3.93, 4.15], [5.77, 7.61, 6.01], [6.64, 11.79, 8.27], [7.49, 1.44, 5.51], [6.37, 5.21, 10.92], [10.89, 2.14, 3.32], [2.16, 8.27, 0.65], [3.8, 2.27, 5.28], [11.09, 2.16, 7.0], [7.46, 3.16, 11.14], [6.77, 1.72, 3.32], [0.4, 7.52, 2.78], [1.1, 4.52, 0.95], [1.59, 6.75, 4.56], [11.15, 3.12, 11.4], [5.09, 0.78, 9.01], [1.35, 7.09, 8.66], [10.07, 4.01, 8.1], [11.44, 10.39, 3.67], [0.9, 9.44, 8.17], [8.24, 10.16, 5.56], [2.21, 1.13, 6.51], [7.29, 12.45, 1.81], [12.51, 6.31, 10.45], [5.77, 5.53, 2.34], [8.4, 6.42, 10.53], [2.87, 6.07, 1.13], [11.17, 8.1, 4.27], [1.1, 11.27, 3.65], [2.58, 11.52, 5.54], [7.43, 3.95, 2.93], [9.7, 9.98, 10.55], [9.25, 7.05, 3.39], [3.49, 4.13, 8.46], [4.7, 8.76, 7.83], [3.36, 11.87, 0.59], [9.79, 1.21, 5.26], [10.27, 2.37, 1.04]]}}, "density": {"method": "It's an input.", "g_per_cm3": 2.31}, "pressure": {"method": "The static pressure at that density, in r²SCAN+rVV10 by our DFT code.", "known_error": "It was within 1.5 GPa of VASP's in 19 films. It depends on the quench, and isn't a prediction of a deposited film's stress.", "gpa": 1.0}, "thermal_conductivity": {"method": "Calculated by the harmonic theory of Allen and Feldman, in r²SCAN+rVV10 without spin, by our plane-wave PAW DFT code. That relaxed the cell's atoms again at its volume, to 0.003 eV/Å, and found its force constants by perturbation theory, at 500 eV and the k-point (¼, ¼, ¼). They were interpolated to 4×4×4 wavevectors. The long-ranged forces of the Born charges are left out in this cell, where the filled and empty levels at that k-point, which may be a defect's, lie within 0.5 eV, and the levels there are smeared by 0.05 eV. A mode's diffusivity sums its couplings to the others by the heat flux, and we gave that sum's delta function a Gaussian's standard deviation of 1.1 meV, which is four spacings of the lower half of the modes. The modes have Bose–Einstein statistics, and the structure is frozen at every temperature. Anharmonicity, the long free paths of sound waves, any electrons' heat and a film's interfaces are left out.", "known_error": "It failed its check, and can read far too low. For 17 films of silicon nitride, silicon and carbon at room temperature, it gave a median 0.7 of the measured value, and 0.4 to 1.0 for eight in ten. It told them apart no better than one constant does. Hydrogenated silicon came out at a third of the measured value, and a bulk diamond-like carbon at under a tenth. Three carbon films read 0.8 to 1.5 at room temperature, and 0.4 to 0.9 at 100 K.", "cautions": ["Some of these results are doubtful; see the notes after them."], "at_300_k_w_per_m_k": 0.749, "along_x_y_and_z_at_300_k_w_per_m_k": [0.701, 0.797, 0.749], "by_temperature_w_per_m_k": {"100 K": 0.446, "150 K": 0.59, "200 K": 0.671, "250 K": 0.719, "300 K": 0.749, "400 K": 0.782, "500 K": 0.798, "600 K": 0.808}, "notes_on_the_results": {"cautions": ["In this cell, halving or doubling the Gaussian changes the value at 300 K by 12%.", "In this cell, halving or doubling the Gaussian changes the value at 100 K by 17%."]}}, "run_times": ["r²SCAN+rVV10 relaxation, perturbation theory and Allen–Feldman sums in our DFT code (101 atoms): 1,446 s on 16 vCPUs (AMD EPYC)."]}